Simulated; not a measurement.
{"conductor": "TiSi2 (C54)", "space_group": "Fddd (70)", "shape": "a free-standing (001) film", "atoms_in_the_bare_cut's_repeat": "Ti3Si6", "cover_on_the_upper_face": "N", "nominal_thickness_nm_at_r²SCAN's_lattice": 0.64, "series": ["The (001) films of TiSi2 (C54), with N on the upper face", "Covers on the 0.64 nm (001) film of TiSi2 (C54)"], "about": "The ballistic conductance counts the channels that are open along the current, with the atoms at rest. It's the most that this perfect periodic structure could pass, with ideal contacts, and isn't a resistivity: a real line conducts far less once it's longer than a mean free path, and roughness can scatter its surface's states most.", "method": "Plane-wave PAW DFT in VASP, in r²SCAN, PBEsol and RPBE, at 450 eV, with the datasets N, Si and Ti_pv, about 13 Å of vacuum and no dipole correction. The structure is r²SCAN's, and in PBEsol and RPBE it's scaled evenly to that method's own bulk volume, without being relaxed again. The self-consistent run, which gives the work function, has a Gaussian smearing of 0.06 eV, and k-points that span 60 Å or more. In its fixed potential we took the bands and their slopes at 1760 k-points in r²SCAN, on a mesh that is 3 times as fine near the Fermi level. Our own script then continued each level linearly across its cell of that mesh, found the chemical potential at 300 K, and averaged the number of open channels over the electrons' energies. The bulk's values are calculated likewise, along the same direction. The nominal thickness is that of a layer that holds the conductor's atoms at the bulk's mean volume for an atom. The adsorption energy is over the bare film and half of a molecule of N2, at 0 K and with no zero-point energy, so a negative one binds. 1 fΩ m² is 10⁻¹⁵ Ω m², and one quantum is 77.5 µS.", "structure_found_by": "It's a flat cut through the crystal. It keeps r²SCAN's bulk lattice along its plane, in the shortest repeat. PBEsol relaxed all its atoms, both as cut and from a shaken start with no symmetry. The shaken one ended 0.009 eV lower, and r²SCAN then relaxed that. Longer repeats and other packings weren't searched, so it needn't be the lowest form, and a real film might reconstruct or break up. One N atom in each repeat was then set on the upper face at 6 places in turn, and the whole film was shaken and relaxed in PBEsol. Those ended up to 0.14 eV apart, and r²SCAN relaxed the lowest, in any symmetry that it nearly had and that cost it no energy. It did the same for the next that was over 0.02 eV higher, and this is the lower of the two. Other coverages, other orders and starts beneath the face weren't tried. The cover has one atom in each repeat of the bare film, or 5.1 per nm². It's perfectly ordered, so it changes the bands but scatters nothing. Its atoms lie 4.8 Å apart, in rows that are 4.1 Å apart and run at 0° to [1-10] and 60° to [100]. r²SCAN's relaxation has 0.1 eV of smearing, and k-points that span 40 Å or more. With those it also tried a start with parallel moments and one with mixed signs. No moment of 0.1 μB stayed that lowers the cell by 3 meV, so the final runs start with no spin.", "tests": "Our sums gave free electrons' exact conductance within 1% in one, two and three dimensions, but they can miscount at a node or a small gap, usually upwards, unless the mesh there is very fine. Several metals' bulk conductances are within about 1% of those that a second code, our DFT code, gave by another method, and CoSi's and CuAl2's within 3%. A finer mesh moved most tested bulks' by at most about 1%. In seven films, of Cu, Ru, Mo, NiAl, MoP, CoSi and NbAs, a cutoff of 600 eV, 5 Å more vacuum, denser k-points or a finer mesh for the bands moved r²SCAN's conductance by at most 1.1%, its excess energy by 0.4% and its work function by 0.03 eV (0.7%). ", "lab_check": "The conductance hasn't been checked against measurements. The work functions missed our check, on 24 clean faces of ten elements, in films of 1.5 nm or more, against Derry, Kern and Worth's recommended values (as arXiv:1902.07811 quotes them). On average r²SCAN's were 0.28 eV (5.9%) off, PBEsol's 0.20 eV (4.2%) and RPBE's 0.41 eV (8.7%), mostly too low, where our mark was 5%. Their changes between faces were 38 to 43% off, against a mark of 35%, though about 89% had the right sign.", "results": {"r²SCAN": {"ballistic_conductance_along": {"[1-10]": {"in_quanta_of_2e2_over_h_per_nm_of_width": 2.3, "per_area_of_the_cross_section_per_fOhm_m2": 0.279, "the_bulk's_per_fOhm_m2": 0.622, "over_the_bulk's": 0.449, "over_the_bare_film's": 0.559, "quanta_with_the_chemical_potential_shifted_by_eV": {"-0.2": 3.12, "-0.1": 2.59, "+0.1": 2.94, "+0.2": 4.07}, "conductivity_over_the_bulk's_if_all_states_had_one_lifetime": 0.22}, "[100]": {"in_quanta_of_2e2_over_h_per_nm_of_width": 3.02, "per_area_of_the_cross_section_per_fOhm_m2": 0.366, "the_bulk's_per_fOhm_m2": 0.669, "over_the_bulk's": 0.546, "over_the_bare_film's": 0.589, "quanta_with_the_chemical_potential_shifted_by_eV": {"-0.2": 3.94, "-0.1": 3.61, "+0.1": 3.69, "+0.2": 4.62}, "conductivity_over_the_bulk's_if_all_states_had_one_lifetime": 0.329}}, "density_of_states_at_the_chemical_potential_per_eV_and_atom_of_the_conductor": 0.384, "the_bulk's_density_of_states": 0.356, "mean_of_the_two_faces'_work_functions_eV": 4.04, "adsorption_energy_eV_per_atom": -1.65}, "PBEsol": {"lengths_scaled_by": 0.9958, "ballistic_conductance_along": {"[1-10]": {"in_quanta_of_2e2_over_h_per_nm_of_width": 2.43, "per_area_of_the_cross_section_per_fOhm_m2": 0.295, "the_bulk's_per_fOhm_m2": 0.624, "over_the_bulk's": 0.473, "over_the_bare_film's": 0.576, "quanta_with_the_chemical_potential_shifted_by_eV": {"-0.2": 3.02, "-0.1": 2.5, "+0.1": 3.36, "+0.2": 4.19}, "conductivity_over_the_bulk's_if_all_states_had_one_lifetime": 0.219}, "[100]": {"in_quanta_of_2e2_over_h_per_nm_of_width": 3.26, "per_area_of_the_cross_section_per_fOhm_m2": 0.397, "the_bulk's_per_fOhm_m2": 0.672, "over_the_bulk's": 0.591, "over_the_bare_film's": 0.623, "quanta_with_the_chemical_potential_shifted_by_eV": {"-0.2": 3.81, "-0.1": 3.7, "+0.1": 4.1, "+0.2": 4.9}, "conductivity_over_the_bulk's_if_all_states_had_one_lifetime": 0.349}}, "density_of_states_at_the_chemical_potential_per_eV_and_atom_of_the_conductor": 0.462, "the_bulk's_density_of_states": 0.38, "mean_of_the_two_faces'_work_functions_eV": 4.08, "adsorption_energy_eV_per_atom": -1.57}, "RPBE": {"lengths_scaled_by": 1.0101, "ballistic_conductance_along": {"[1-10]": {"in_quanta_of_2e2_over_h_per_nm_of_width": 2.4, "per_area_of_the_cross_section_per_fOhm_m2": 0.288, "the_bulk's_per_fOhm_m2": 0.613, "over_the_bulk's": 0.47, "over_the_bare_film's": 0.54, "quanta_with_the_chemical_potential_shifted_by_eV": {"-0.2": 3.27, "-0.1": 2.76, "+0.1": 3.26, "+0.2": 4.18}, "conductivity_over_the_bulk's_if_all_states_had_one_lifetime": 0.222}, "[100]": {"in_quanta_of_2e2_over_h_per_nm_of_width": 3.06, "per_area_of_the_cross_section_per_fOhm_m2": 0.367, "the_bulk's_per_fOhm_m2": 0.661, "over_the_bulk's": 0.554, "over_the_bare_film's": 0.577, "quanta_with_the_chemical_potential_shifted_by_eV": {"-0.2": 3.85, "-0.1": 3.73, "+0.1": 3.92, "+0.2": 4.81}, "conductivity_over_the_bulk's_if_all_states_had_one_lifetime": 0.328}}, "density_of_states_at_the_chemical_potential_per_eV_and_atom_of_the_conductor": 0.462, "the_bulk's_density_of_states": 0.397, "mean_of_the_two_faces'_work_functions_eV": 3.92, "adsorption_energy_eV_per_atom": -1.1}}, "agreement_on_the_conductance_per_area": {"[1-10]": {"range_across_methods_as_percent_of_their_mean": 6, "it_is": "below the bulk's in every method"}, "[100]": {"range_across_methods_as_percent_of_their_mean": 8, "it_is": "below the bulk's in every method"}}, "inside_the_film": {"about": "In r²SCAN. The shares of the conductance along [1-10] weigh each state by its projections on the atoms' spheres, which favour d orbitals.", "layers": 3, "spacings_of_the_top_layers_in_the_bulk_and_here_A": [[2.131, 2.199], [2.131, 2.112]], "the_cover": {"atoms_per_nm2": 5.1, "height_over_the_conductor's_highest_atom_A": 0.77, "bonds_within_1.25_times_its_shortest_A": {"Si": [1.74, 1.75]}, "percent_of_the_conductance": 2.6}, "percent_of_the_conductance_by_layer_from_the_top": [["TiSi2", 40.5], ["TiSi2", 28.7], ["TiSi2", 28.2]]}, "structure_in_r²SCAN": {"repeat_A": [[4.7607, 0.0, 0.0], [-2.3597, 4.1347, 0.0]], "currents'_directions": {"[1-10]": [1.0, 0.0, 0.0], "[100]": [0.502, 0.865, 0.0]}, "atoms_A": [["Si", 2.282, -2.61, 7.528], ["Si", 7.071, -5.686, 7.548], ["Ti", 4.676, -4.143, 7.516], ["Si", 4.71, -5.517, 9.666], ["Si", 4.632, -2.774, 9.699], ["Ti", 2.282, -4.146, 9.562], ["Si", 5.807, -4.692, 11.85], ["Si", 3.549, -3.653, 11.829], ["Ti", 3.559, -6.244, 11.845], ["N", 0.943, 2.015, 12.618]]}, "run_times": ["r²SCAN relaxation of a bulk crystal, in VASP, 2 runs (6 atoms): 101 to 345 s each on 16 vCPUs (AMD EPYC).", "r²SCAN bands of a bulk crystal, in VASP (6 atoms): 865 s on 32 vCPUs (AMD EPYC).", "PBEsol relaxation of a bulk crystal, in VASP, 2 runs (6 atoms): 52 to 232 s each on 16 vCPUs (AMD EPYC).", "PBEsol bands of a bulk crystal, in VASP (6 atoms): 338 s on 32 vCPUs (Intel Xeon).", "RPBE relaxation of a bulk crystal, in VASP, 2 runs (6 atoms): 48 to 154 s each on 16 vCPUs (AMD EPYC).", "RPBE bands of a bulk crystal, in VASP (6 atoms): 447 s on 32 vCPUs (AMD EPYC).", "PBEsol relaxation of a film, in VASP, 10 runs (9 to 10 atoms): 105 to 1,176 s each on 16 vCPUs (AMD EPYC, Intel Xeon).", "r²SCAN relaxation of a film, in VASP, 3 runs (9 to 10 atoms): 1,061 to 1,268 s each on 16 vCPUs (AMD EPYC, Intel Xeon).", "r²SCAN single point of a film, in VASP, 7 runs (9 to 10 atoms): 561 to 1,192 s each on 16 vCPUs (AMD EPYC, Intel Xeon).", "r²SCAN bands of a film, in VASP, 2 runs (9 to 10 atoms): 10,574 to 10,693 s each on 16 vCPUs (AMD EPYC, Intel Xeon).", "r²SCAN single point of a bulk crystal, in VASP (6 atoms): 268 s on 16 vCPUs (Intel Xeon).", "PBEsol bands of a film, in VASP, 2 runs (9 to 10 atoms): 3,742 to 4,103 s each on 16 vCPUs (AMD EPYC, Intel Xeon).", "PBEsol single point of a bulk crystal, in VASP (6 atoms): 182 s on 16 vCPUs (AMD EPYC).", "RPBE bands of a film, in VASP, 2 runs (9 to 10 atoms): 3,942 to 4,034 s each on 16 vCPUs (AMD EPYC).", "RPBE single point of a bulk crystal, in VASP (6 atoms): 209 s on 16 vCPUs (AMD EPYC).", "PBEsol relaxation of a film, in VASP, which ended unfinished (10 atoms): 2,012 s on 16 vCPUs (Intel Xeon).", "r²SCAN relaxation of a molecule, in VASP, 2 runs (2 atoms): 21 to 35 s each on 16 vCPUs (AMD EPYC).", "r²SCAN single point of a molecule, in VASP (2 atoms): 20 s on 16 vCPUs (AMD EPYC).", "PBEsol single point of a film, in VASP (9 atoms): 601 s on 16 vCPUs (Intel Xeon).", "PBEsol relaxation of a molecule, in VASP, 2 runs (2 atoms): 8 to 25 s each on 16 vCPUs (AMD EPYC, Intel Xeon).", "PBEsol single point of a molecule, in VASP (2 atoms): 11 s on 16 vCPUs (AMD EPYC).", "RPBE single point of a film, in VASP (9 atoms): 332 s on 16 vCPUs (AMD EPYC).", "RPBE relaxation of a molecule, in VASP, 2 runs (2 atoms): 7 to 18 s each on 16 vCPUs (AMD EPYC, Intel Xeon).", "RPBE single point of a molecule, in VASP (2 atoms): 19 s on 16 vCPUs (AMD EPYC)."]}